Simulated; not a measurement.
{"formula": "CeS", "space_group": "Fm-3m", "property": "a calculation that gave no result", "of": "relaxed structure and ground state", "method": {"name": "OFR2", "program": "VASP 6.6.1", "in_general": "The crystal is relaxed with density functional theory in VASP, a plane-wave PAW code, using OFR2, a meta-GGA functional that takes the density's Laplacian in place of the orbitals' kinetic energy, with spin. DFT starts from a learned potential's guess (PET-MAD or PET-OMat) where that lies near the starting structure, and from the starting structure too where the guess goes far. A few collinear magnetic orders are tried wherever a moment survives, and the relaxation keeps the starting symmetry unless such an order lowers it. All this is at 0 K, for perfectly ordered crystals, without zero-point energy, spin–orbit coupling, a Hubbard U or long-range dispersion forces. VASP gives the energies, forces and stresses, and our own optimiser moves the atoms and the cell, with the stress corrected for the finite cutoff. In our tests 14 of 17 magnets with up to four atoms gave a result, for 4 to 38 core-hours each, and most larger ones hadn't after three hours on 16 CPUs. Its stress missed its energy's slope by enough to move the volumes of elemental H, Mn and Fe by 4 to 5%, and its forces on Zr were noisy by up to 0.08 eV/Å. Two elements that it doesn't take here converged in it to energies that seem too low by over 0.1 eV per atom, and a compound could do the same."}, "notes": ["Its times may leave out other runs that it had begun."], "structure": {"relaxed_in": null, "starting_structure": "a measured one from the Crystallography Open Database", "before_relaxation": {"space_group": "Fm-3m", "cell": {"a": 5.778}, "sites": [["Ce", "4a", 0, 0, 0], ["S", "4b", 0.5, 0.5, 0.5]]}}, "notes_on_the_results": {"notes": ["The electrons settled in another state when the bands were calculated."]}, "run_times": {"this_calculation": ["VASP, OFR2 single point, 21 runs (light settings): from 48 s (2 atoms, 1,024 k-points) to 29 min (4 atoms, 512 k-points, spin-polarised) on 4 vCPUs, summing to 2.8 h.", "VASP, OFR2 single point, 2 runs (8 atoms, spin-polarised): 7.1 min (256 k-points, light settings) and 71 min (864 k-points) on 16 vCPUs.", "The learned potential PET-OMat, finite-difference Hessian to precondition DFT's relaxation, 12 runs: from 7 s (8 atoms) to 12 s (2 atoms) on 4 vCPUs, summing to 1.9 min.", "VASP, OFR2 relaxation, 2 runs (2 atoms, 1,024 k-points, spin-polarised): 27 min (3 steps) and 42 min (4 steps) on 4 vCPUs (AMD EPYC).", "VASP, OFR2 relaxation, 8 runs (spin-polarised): from 12 min (2 atoms, 13×13×13 k-mesh, 3 steps) to 2.6 h (4 atoms, 1,728 k-points, 7 steps) on 16 vCPUs, summing to 5.5 h.", "VASP, OFR2 relaxation, with its SCF unconverged, 6 runs (spin-polarised): from 24 min (8 atoms, 147 k-points) to 50 min (2 atoms, 13×13×13 k-mesh) on 16 vCPUs, summing to 3.9 h.", "VASP, check of an input that wasn't run, unfinished, 4 runs: 2 to 3 s each on 16 vCPUs, summing to 9 s.", "VASP, OFR2 single point with band energies, 3 runs (4 atoms, 1,323 k-points, bands at 150 k-points, spin-polarised): 6.7 to 21 min each on 16 vCPUs (AMD EPYC), summing to 35 min.", "Together these used 197 vCPU-hours."]}}